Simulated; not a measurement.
{"formula": "HfS2", "space_group": "Fd-3m", "property": "point defect", "of": {"defect": "Fe on Hf's site"}, "method": {"name": "HSE06 supercell at one k-point, with the atoms held where r²SCAN left them after a search in PBEsol, and corrected for its size", "program": "VASP 6.6.1, with our DFT code for the band gap and the permittivities, and pydefect 0.10.1 for the correction", "known_error": "Twelve levels of V to Ni in five semiconductors, none an oxide or halide, lay 0.2 eV too near the valence band on average and up to 0.75."}, "notes": ["Only the nearest neighbours are listed, so longer bonds may be left out."], "caution": "Some of these results are doubtful; see the notes after them.", "structure": {"origin_choice": 2, "cell": {"a": 10.359}, "sites": [["Hf", "16c", 0, 0, 0], ["S", "32e", 0.246, 0.246, 0.246]], "relaxed_in": "r²SCAN", "starting_structure": "a calculated one from the Alexandria database"}, "values": {"host_band_gap_eV": 1.43, "stable_charges": [3, 1, -1, -2], "further_charges_may_be_stable": true, "transition_levels": [{"charges": "+3/+1", "above_valence_band_eV": 0.11, "below_conduction_band_eV": 1.32}, {"charges": "+1/-1", "above_valence_band_eV": 0.2, "below_conduction_band_eV": 1.23}, {"charges": "-1/-2", "above_valence_band_eV": 1.1, "below_conduction_band_eV": 0.33}]}, "ground_state": {"method": "r²SCAN", "program": "our DFT code", "energy_above_hull_meV_per_atom": 9, "magnetic_order": "none"}, "notes_on_the_results": {"notes": ["Charges from +4 to −4 were calculated, in a supercell of 48 atoms whose images lie 10.4 Å apart. There, at one mean-value k-point, away from Γ, VASP relaxed 43 defect structures with PBEsol, and then, with r²SCAN, the best at each charge that the defect held. A relaxation stops, often at its first step in the second functional, once it is predicted to gain under 4 meV more in the first or 8 meV in the second, and that gain is counted. One that runs out of steps may have up to 50 meV left. The size correction (after Kumagai and Oba) uses a static permittivity of 34.", "VASP then ran HSE06 on eight of the defect's structures and on the perfect cell, with the atoms held. Those are the states that were stable in r²SCAN or might become so, with any other spin that lay lowest in PBEsol but that neither of the two could hold, and the hybrid hasn't tested any other charge. The valence-band top is the perfect cell's highest level, moved by r²SCAN's step from its k-point to the true top, and the gap of 1.4 eV is HSE06's by our DFT code. These values leave out spin–orbit coupling, which narrows the ground state's gap by 0.05 eV.", "As the Fermi level rises through the gap, the defect's charge goes from +3 to +1, then −1, then −2. (+3/+1) lies 0.11 eV above the valence-band top and 1.32 eV below the conduction-band bottom. It takes more than one electron at once (negative U), and there the charge +2 lies 1.18 eV higher. (+1/−1) lies 0.20 eV above the valence-band top and 1.23 eV below the conduction-band bottom. It takes more than one electron at once, but there the charge 0 lies 0.08 eV higher, so near that a negative U isn't shown. (−1/−2) lies 1.10 eV above the valence-band top and 0.33 eV below the conduction-band bottom.", "Counting from the valence-band top, the study from r²SCAN's energies, in the same gap, has (+3/+1) at 0.10 eV; (+1/0) at 0.44 eV; (0/−1) at 0.56 eV; (−1/−2) at 1.25 eV.", "At a charge of −2, with four unpaired electrons and 94% of the atoms' spin on one Fe, it has 6 S at 2.53 to 2.58 Å, where Hf had 6 S at 2.55 Å. At a charge of −1, with five unpaired electrons and 86% of the atoms' spin on one Fe, it has 6 S at 2.49 Å, where Hf had 6 S at 2.55 Å. At a charge of +1, with three unpaired electrons and 88% of the atoms' spin on one Fe, it has 6 S at 2.33 to 2.40 Å, where Hf had 6 S at 2.55 Å. At a charge of +3, with three unpaired electrons and 89% of the atoms' spin on one Fe, it has 6 S at 2.18 to 2.44 Å, where Hf had 6 S at 2.55 Å, and lies 0.4 Å off the site, and 2 S atoms have moved 0.7 Å towards the defect's site, and two S have formed a bond of 2.14 Å.", "In HSE06 some of the charge is in a band at a charge of +4, so that state is left out.", "Where Fe has a partly filled d or f shell, its levels are less sure, since its structures and spins come from semilocal functionals, and a hybrid too can misplace such a shell. That near the valence-band top, and at so high a charge, (+3/+1) may not lie in the gap at all, given the error of the correction for the cell's size.", "In r²SCAN another spin lay about as low at a charge of 0. The hybrid may not have been run with that spin, so such a charge may be more stable than it seems here.", "The remaining notes are on the crystal's structure and ground state.", "The crystal lies 9 meV per atom above another structure of this formula, one from the Materials Project in space group P-3m1.", "At its size, the gap in r²SCAN is typically 20 to 40% too narrow, by our tests, and can be under half the real one."]}, "run_times": {"this_property": ["Our DFT code, HSE06 single point (12 atoms, 4×4×4 k-mesh): 33 s on 16 vCPUs (AMD EPYC).", "Our DFT code, r²SCAN single point with band energies (12 atoms, 4×4×4 k-mesh, bands at 4 k-points): 11 s on 4 vCPUs (AMD EPYC).", "Our DFT code, r²SCAN DFPT Γ-point phonons, permittivity and Born charges with their ground state (12 atoms, 5×5×5 k-mesh, further k-points of its own for the field's response): 56 s on 16 vCPUs (AMD EPYC).", "pydefect, finite-size charge corrections, 59 runs: 2 to 4 s each on 4 vCPUs, summing to 2.7 min.", "Its runs, timed or not, include those on the perfect crystal, and the semilocal search for the defect's structures."]}}